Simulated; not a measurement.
{"formula": "Cs5AsS4Br2", "space_group": "Amm2", "property": "band gap", "method": {"name": "HSE06, without phonons or spin–orbit coupling, but for the values that name the coupling", "program": "dft", "known_error": "In our tests on 150 semiconductors to which it gave 1 to 4 eV, HSE06 missed the measured gap by 0.3 eV on average, and was up to about 1 eV too narrow in ionic ones."}, "notes": ["Coordinates of k are in the reciprocal axes of the conventional cell."], "structure": {"cell": {"a": 10.406, "b": 11.367, "c": 8.25}, "sites": [["Cs", "2a", 0, 0, 0], ["Cs", "8f", 0.2721, 0.1859, 0.4753], ["As", "2b", 0.5, 0, 0.9475], ["S", "4c", 0.3284, 0, 0.0994], ["S", "4e", 0.5, 0.1523, 0.7882], ["Br", "4d", 0, 0.2363, 0.7284]], "relaxed_in": "r²SCAN+rVV10", "starting_structure": "a calculated one from the Alexandria database"}, "values": {"band_gap_eV": 3.37, "gap_type": "indirect, but nearly direct", "valence_top_at": "zone-boundary point k = (0, 0.5, 0.5)", "conduction_bottom_at": "zone-boundary point k = (0, 1, 0)", "least_direct_gap_eV": 3.4, "least_direct_gap_at": "zone-boundary point k = (0, 1, 0)", "band_gap_with_spin_orbit_eV": 3.37}, "ground_state": {"method": "r²SCAN+rVV10", "program": "dft", "energy_above_hull_meV_per_atom": 86, "band_gap_eV": 2.53, "magnetic_order": "none"}, "notes_on_the_results": {"notes": ["Spin–orbit coupling doesn't change the gap in r²SCAN on this structure, and so is taken not to change HSE06's."]}, "run_times": {"this_property": ["HSE06 single point with band energies (12 atoms, 24 k-points, bands at 2 k-points): 42 s on 16 vCPUs (Intel Xeon).", "r²SCAN single point, 2 runs (12 atoms): 17 s (24 k-points) and 30 s (96 k-points) on 4 vCPUs (Intel Xeon).", "r²SCAN single point with band energies, 2 runs (12 atoms, 24 k-points): 8 s (bands at 40 k-points) and 17 s (bands at 45 k-points) on 16 vCPUs.", "r²SCAN+SOC single point with band energies (12 atoms, 24 k-points, with a search for the band edges over many further k-points): 1.9 min on 16 vCPUs (Intel Xeon).", "Together these used 52 vCPU-minutes.", "Of these, the runs added for a study of the band edges with spin–orbit coupling (methods run: r²SCAN, r²SCAN+SOC) used 40 vCPU-minutes.", "A calculation may also rest on runs that weren't added for it."]}}